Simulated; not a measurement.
{"formula": "KNaWS4", "space_group": "P2_1/m", "property": "refractive index and optical absorption", "method": {"name": "r²SCAN+rVV10 by independent particles, moved to HSE06's gap, without excitons, local fields, phonons or spin–orbit coupling", "program": "dft", "known_error": "In our tests on 54 crystals with direct gaps over 1.2 eV, it missed the refractive index measured below the gap by 3% on average, while Abbe numbers were about a quarter too high, and absorption near the edge was often only half the measured."}, "notes": ["If p, d or f levels of W form a band edge, spin–orbit coupling mixes them, which can brighten a weak or forbidden transition, though not one that parity forbids, and can shrink the spread between polarisations.", "The onsets share the error of HSE06's gap. In our tests on 150 semiconductors to which it gave 1 to 4 eV, HSE06 missed the measured gap by 0.3 eV on average, and was up to about 1 eV too narrow in ionic ones.", "The remaining notes are on the crystal's structure and ground state.", "The gap in r²SCAN+rVV10 is typically 20 to 30% too narrow, by our tests."], "structure": {"cell": {"a": 6.61, "b": 6.852, "c": 8.544, "beta": 107.89}, "sites": [["K", "2e", 0.2254, 0.25, 0.4304], ["Na", "2e", 0.2706, 0.25, 0.9517], ["W", "2e", 0.7109, 0.25, 0.8121], ["S", "2e", 0.9012, 0.25, 0.0705], ["S", "2e", 0.9104, 0.25, 0.6478], ["S", "4f", 0.5014, 0.0042, 0.2377]], "relaxed_in": "r²SCAN+rVV10", "starting_structure": "a calculated one from the Alexandria database"}, "values": {"refractive_index_at_long_wavelengths": 2.27, "electronic_permittivity": 5.13, "refractive_index_at_589_nm": 2.47, "refractive_index_at_589_nm_by_polarisation": {"at 5° from c": 2.44, "nearly perpendicular to the bc plane": 2.46, "along b": 2.51}, "birefringence_at_long_wavelengths": 0.032, "birefringence_at_589_nm": 0.068, "abbe_number": null, "onset_of_direct_absorption_at_1_per_μm_eV": 2.85, "onset_above_band_gap_eV": 0.29, "onset_of_direct_absorption_at_10_per_μm_eV": 3.04, "direct_absorption_at_589_nm_per_μm": 0, "efficiency_of_an_ideal_solar_cell_0.5_μm_thick_by_direct_absorption_percent": 5.9}, "ground_state": {"method": "r²SCAN+rVV10", "program": "dft", "energy_above_hull_meV_per_atom": 0, "magnetic_order": "none"}, "notes_on_the_results": {"notes": ["Every transition is moved up by 0.58 eV, which makes the least direct gap 2.60 eV, as in HSE06. The band gap in HSE06 is 2.56 eV, and without phonons nothing is absorbed between the two.", "The transition across r²SCAN+rVV10's least direct gap, at Γ, is forbidden or nearly so: its Kane energy 2|p|²/m is under 0.01 eV. The first transition at that point whose mean Kane energy is 1 eV or more lies 0.27 eV higher.", "Some polarisation reaches 1 per μm at 2.83 eV, and at 3.11 eV all of them do, a spread of 0.28 eV. The first polarisation lies along b and the last perpendicular to the bc plane, 90° apart.", "Up to 10 eV, the mean ε₂, smoothed by 0.1 eV, has peaks of 7.8 at 3.5 eV, 7.6 at 4.7 eV, 4.5 at 5.9 eV and 5.5 at 7.5 eV.", "The mean index rises by 0.2297 from 656 to 486 nm, for an Abbe number of 6.4, which doesn't count, since the crystal absorbs at or near those wavelengths.", "Sunlight (AM1.5G) offers 5.5 mA/cm² above the band gap of 2.56 eV, of which a film 500 nm thick on a mirror, with no reflection at its front, absorbs 2.8. With only the radiative loss of a perfect absorber with that gap, a film's efficiency would be 5.9%."]}, "run_times": {"this_property": ["HSE06 single point with band energies (14 atoms, 24 k-points, bands at 6 k-points): 20 s on 16 vCPUs (Intel Xeon).", "r²SCAN+rVV10 single point with independent-particle optics (14 atoms, 48 k-points, 24-point k-mesh for the optics, 133 bands, k·p interpolation between the k-points): 92 s on 4 vCPUs (Intel Xeon).", "r²SCAN+rVV10 single point with independent-particle optics (14 atoms, 48 k-points, 1 k-point for the optics, 36 empty bands): 44 s on 4 vCPUs (Intel Xeon).", "Together these used 14 vCPU-minutes."]}}